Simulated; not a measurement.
{"property": "how strain changes a point defect's energies", "host": "hcp Ti", "formula": "Ti", "defect": "Ta on a site of Ti", "symbol": "Ta_Ti", "method": "Plane-wave PAW DFT, in a supercell of 96 sites with 6×6×4 k-points, Methfessel–Paxton smearing of 0.2 eV and the defect's own symmetry, at 0 K and without vibrations, dispersion or spin–orbit coupling. It started on that site and was rattled and relaxed, and no other site was searched. PBEsol relaxed the atoms to 0.005 eV/Å without strain, and to 0.01 at each strain of the series. r²SCAN and RPBE each moved the atoms again, without strain. Each method has its own lattice and elastic constants, and its cutoff's middle is 390 eV in PBEsol, 450 eV in r²SCAN and 390 eV in RPBE. Each relaxed cell was searched for lower electronic states of that symmetry. A strained one starts from the unstrained structure and magnetic order, so another form may come lower under strain. Dipoles come from the stress less the perfect supercell's, averaged over the defect's own symmetry.", "known_error": "On about 4×4×4 k-points the main method (PBEsol, or RPBE in Fe, Co and Ni) missed 63 measured volumes of solutes and vacancies in elemental metals by just over 25% of their mean size on average, with every clear sign right, which narrowly fails a mark that was set beforehand. It was worst in iron and for both vacancies that were checked, whose contractions came out about twice the measured ones. No compound was checked. The series' departures from straight lines depend on the k-mesh, and are unsure.", "definitions": "Strain and stress are positive in tension. The conventional cell's a lies along x and its b in the plane of x and y, and tensors are listed as xx, yy, zz, yz, xz and xy. The elastic dipole is minus the formation energy's slope in the strain, with the atoms' chemical potentials fixed. The relaxation volume is that energy's slope in the pressure, where 1 Å³ is 6.24 meV/GPa. It's the crystal's change of volume at a fixed number of sites. An atom's listed neighbours are only its nearest, and may leave out bonds that are over about a tenth longer. Under biaxial strain the crystal is a film on the named plane with a free face, and under uniaxial stress a bar along the named direction with free sides, both by linear elasticity.", "notes": ["In this host the slopes under biaxial strain or uniaxial stress may depend on the k-mesh. In three of eight repeats on a finer k-mesh in non-cubic metals, a single defect's slope under biaxial strain or uniaxial stress moved by 12 to 17%, while its volume held."], "host_crystal": {"space_group": "P6_3/mmc", "a_b_c_Å": {"PBEsol": [2.901, 2.901, 4.589], "r²SCAN": [2.935, 2.935, 4.637], "RPBE": [2.967, 2.967, 4.695]}, "volume_per_atom_Å3": {"PBEsol": 16.72, "r²SCAN": 17.3, "RPBE": 17.89}, "bulk_modulus_GPa": {"PBEsol": 120, "r²SCAN": 118, "RPBE": 106}, "elastic_constants_in_PBEsol_GPa": {"C11": 178, "C12": 95, "C13": 82, "C33": 201, "C44": 41, "C66": 41}}, "structure_in_PBEsol": {"point_group_within_0.04_Å": "-6m2", "in_words": "One Ta has 12 Ti at 2.86 to 2.90 Å, and lies on a site of Ti, which in the perfect crystal has 12 neighbours at a mean 2.87 Å.", "nearest_atoms_Å": ["Ta 0.00 0.00 0.00", "Ti 1.45 -0.84 2.31", "Ti 1.45 -0.84 -2.31", "Ti 0.00 1.67 2.31", "Ti -1.45 -0.84 2.31", "Ti 0.00 1.67 -2.31", "Ti -1.45 -0.84 -2.31", "Ti -1.45 2.52 0.00", "Ti -2.90 -0.01 0.00", "Ti 1.46 -2.51 0.00", "Ti 2.90 -0.01 0.00", "Ti -1.46 -2.51 0.00", "Ti 1.45 2.52 0.00"]}, "elastic_dipole_eV": {"PBEsol": [0.6, 0.6, 1.9, 0.0, 0.0, 0.0], "r²SCAN": [0.3, 0.3, 1.6, 0.0, 0.0, 0.0], "RPBE": [0.3, 0.3, 1.4, 0.0, 0.0, 0.0]}, "relaxation_volume_Å3": {"PBEsol": 1.3, "r²SCAN": 1.1, "RPBE": 1.0}, "slopes_of_the_formation_energy": {"meV_per_%_of_biaxial_strain": {"(0 0 1)": {"PBEsol": 4, "r²SCAN": 5, "RPBE": 5}}, "meV_per_%_of_strain_under_uniaxial_stress": {"[1 0 0]": {"PBEsol": 1, "r²SCAN": 2, "RPBE": 1}}}, "agreement_of_the_methods": "Each of the defect's volumes and slopes has 3 methods. Of the 1 that aren't close to zero, they agree on every sign, and their range is a median 22% of the largest size.", "series_in_PBEsol": {"hydrostatic_pressure": {"volume_change_%": [-1.5, 0.0, 1.5], "pressure_GPa": [1.85, 0.0, -1.74], "defect": {"change_in_formation_energy_meV": [16, 0, -14], "mean_distance_from_Ta_to_its_12_nearest_Ti_Å": [2.865, 2.878, 2.892]}}, "biaxial_strain_on_(0 0 1)": {"strain_%": [-2.0, -1.0, 0.0, 1.0, 2.0], "stress_GPa": [-4.26, -2.1, 0.0, 2.02, 3.93], "volume_change_per_unit_strain": 1.18, "defect": {"change_in_formation_energy_meV": [-6, -4, 0, 5, 10], "mean_distance_from_Ta_to_its_12_nearest_Ti_Å": [2.857, 2.867, 2.878, 2.89, 2.901]}}, "uniaxial_stress_along_[1 0 0]": {"strain_%": [-1.0, 0.0, 1.0], "stress_GPa": [-1.24, 0.0, 1.11], "volume_change_per_unit_strain": 0.34, "defect": {"change_in_formation_energy_meV": [-6, 0, -4], "mean_distance_from_Ta_to_its_12_nearest_Ti_Å": [2.875, 2.878, 2.882]}}}, "run_times": ["PBEsol relaxation, in the DFT code (96 atoms): 30 s on 32 vCPUs (AMD EPYC).", "PBEsol relaxation and search for lower states of the perfect supercell, in the DFT code (96 atoms): 93 s on 32 vCPUs (AMD EPYC).", "PBEsol relaxation and search for lower states, in the DFT code (96 atoms): 272 s on 32 vCPUs (Intel Xeon).", "PBEsol relaxations and searches for lower states under strain of the perfect supercell, in the DFT code, 3 runs (96 atoms): 123 to 207 s each on 32 vCPUs (AMD EPYC).", "PBEsol relaxations and searches for lower states under strain, in the DFT code, 3 runs (96 atoms): 512 to 1,109 s each on 32 vCPUs (AMD EPYC).", "r²SCAN relaxation and search for lower states of the perfect supercell, in the DFT code (96 atoms): 90 s on 32 vCPUs (AMD EPYC).", "r²SCAN relaxation and search for lower states, in the DFT code (96 atoms): 645 s on 32 vCPUs (Intel Xeon).", "RPBE relaxation and search for lower states of the perfect supercell, in the DFT code (96 atoms): 54 s on 32 vCPUs (AMD EPYC).", "RPBE relaxation and search for lower states, in the DFT code (96 atoms): 282 s on 32 vCPUs (AMD EPYC)."]}